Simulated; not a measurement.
{"formula": "SrCaMnTiO6", "space_group": "Pma2", "property": "magnetic ground state among collinear orders", "method": {"name": "r²SCAN+U (U = 1.7 eV on Mn and 1.4 eV on Ti)", "program": "dft", "known_error": "On oxides and halides with a U in our tests, it told rightly whether a magnet has a net moment or is an antiferromagnet in 158 of 184, missed measured ordered moments by 0.3 μB on average, and gave an order to 10 of 11 that really have none. Its competing phases and elements may have used any of our builds. Put on one zero, their energies agreed within 0.13 meV per atom in nine of ten, but about one magnetic run in fifty ended in another state."}, "notes": ["The moments are spins alone, and a site's is that within a sphere whose radius is about 0.4 of its atom's shortest bond.", "In our tests on oxides, the gap in r²SCAN with a U missed measured ones by 0.5 eV on average, and was about as often too wide as too narrow."], "caution": "Some of these results are doubtful; see the notes after them.", "structure": {"cell": {"a": 5.401, "b": 5.431, "c": 7.605}, "sites": [["Sr", "2c", 0.25, 0.2466, 0], ["Ca", "2c", 0.25, 0.2539, 0.488], ["Mn", "2c", 0.25, 0.7519, 0.2488], ["Ti", "2c", 0.25, 0.7517, 0.7399], ["O", "2a", 0, 0, 0.2218], ["O", "2a", 0, 0, 0.7679], ["O", "2b", 0, 0.5, 0.2851], ["O", "2b", 0, 0.5, 0.7106], ["O", "2c", 0.25, 0.704, 0.0021], ["O", "2c", 0.25, 0.8141, 0.4901]], "relaxed_in": "r²SCAN+U (U = 1.7 eV on Mn and 1.4 eV on Ti)", "starting_structure": "a calculated one from the Materials Project"}, "values": {"magnetic_order": "antiferromagnetic", "kind_of_order_is_decided_in_this_method": true, "net_moment_μB_per_formula_unit": 0.0, "site_moments_μB": {"Mn": [2.53, -2.53]}, "list_of_orders": [{"order": "the ground state's order (spins opposed in all of the Mn–Mn pairs at 3.82 Å, all at 3.85 Å and all at 7.60 Å)", "energy_meV_per_magnetic_atom": -22}, {"order": "spins opposed in all of the Mn–Mn pairs at 3.82 Å, all at 3.85 Å and none at 7.60 Å", "energy_meV_per_magnetic_atom": -22}, {"order": "spins opposed in all of the Mn–Mn pairs at 3.82 Å, none at 3.85 Å and all at 7.60 Å", "energy_meV_per_magnetic_atom": -16.2}, {"order": "spins opposed in all of the Mn–Mn pairs at 3.82 Å, none at 3.85 Å and none at 7.60 Å", "energy_meV_per_magnetic_atom": -16.1}, {"order": "parallel spins", "energy_meV_per_magnetic_atom": 0}]}, "ground_state": {"method": "r²SCAN+U", "program": "dft", "energy_above_hull_meV_per_atom": 30}, "notes_on_the_results": {"notes": ["By their coarse meshes of k-points, the list's energies can be several meV off.", "Another structure of this formula, one from the Materials Project in space group P2_1, lies 19 meV per atom below the crystal.", "Spins are opposed in all of the Mn–Mn pairs at 3.81 Å and in all at 3.84 Å. The pairs that O bridges at over 140° are Mn–O–Mn at 3.81 Å (168°) and 3.84 Å (164°), all opposed.", "This is the lowest state found from 18 collinear starts. The list's distances and energies, per Mn, are from rougher runs with fewer k-points, on the structure relaxed from parallel spins. With the two compared states relaxed and with the full k-points, this state lies 24 meV per Mn below parallel spins. The list leaves out further states, from −14.8 up."]}}